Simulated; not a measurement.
{"formula": "TlInSe2", "space_group": "I4/mcm", "property": "formation and cohesive energy", "units": {"formation energy": "eV per atom", "cohesive energy": "eV per atom"}, "notes": ["The measured volume is a single paper's, mostly at room temperature, and other papers' can differ from it by 1 or 2%.", "These energies are for 0 K, without zero-point motion, and without spin–orbit coupling unless their method names it.", "The starting structure is a measured one from the Crystallography Open Database, with 8 atoms in the primitive cell.", "A method without structure_from relaxed the crystal itself. Its time sums all of its runs on this crystal, with any search of magnetic orders. A method with structure_from starts from that ground state, whose runs its time leaves out, and so does one with relaxed_again_from, which then relaxes the crystal by its own method. Runs on elements and free atoms, which many crystals share, are mostly left out too. Machines differ, so like runs' times can differ severalfold. K-points are counted before symmetry."], "calculated": {"the local density approximation": [{"method": "LDA", "program": "our DFT code", "notes": ["Its PAW files were made for PBE, and in tests two programs' LDA formation energies typically differed by 0.01 eV per atom, and by 0.02 in oxides."], "values": {"formation energy": -0.472}, "volume_above_measured_percent": -6.5, "vCPU_hours": 0.11, "longest_run": "Our DFT code, LDA relaxation (8 atoms, 5×5×5 k-mesh, 7 steps): 48 s on 4 vCPUs (Intel Xeon)"}], "GGAs": [{"method": "AM05", "program": "VASP 6.6.1", "values": {"formation energy": -0.5}, "volume_above_measured_percent": 0.7}, {"method": "BLYP", "program": "our DFT code", "values": {"formation energy": -0.551}, "volume_above_measured_percent": 20.1, "vCPU_hours": 0.14, "longest_run": "Our DFT code, BLYP relaxation (8 atoms, 45 k-points, 9 steps): 56 s on 4 vCPUs (Intel Xeon)"}, {"method": "PBE", "program": "VASP 6.6.1", "values": {"formation energy": -0.526}, "volume_above_measured_percent": 7.4}, {"method": "PBE", "program": "our DFT code", "values": {"formation energy": -0.528}, "volume_above_measured_percent": 7.4, "vCPU_hours": 0.08, "longest_run": "Our DFT code, PBE relaxation (8 atoms, 45 k-points, 8 steps): 24 s on 4 vCPUs (Intel Xeon)"}, {"method": "PBEsol", "program": "our DFT code", "values": {"formation energy": -0.492}, "volume_above_measured_percent": -2.2, "vCPU_hours": 0.086, "longest_run": "Our DFT code, PBEsol relaxation (8 atoms, 5×5×5 k-mesh, 5 steps): 27 s on 4 vCPUs (Intel Xeon)"}, {"method": "PBEsol", "program": "VASP 6.6.1", "values": {"formation energy": -0.491}, "volume_above_measured_percent": -2.2}, {"method": "revPBE", "program": "our DFT code", "values": {"formation energy": -0.514}, "volume_above_measured_percent": 14.0, "vCPU_hours": 0.14, "longest_run": "Our DFT code, revPBE relaxation (8 atoms, 45 k-points, 9 steps): 49 s on 4 vCPUs (Intel Xeon)"}, {"method": "RPBE", "program": "our DFT code", "values": {"formation energy": -0.515}, "volume_above_measured_percent": 16.9, "vCPU_hours": 0.15, "longest_run": "Our DFT code, RPBE relaxation (8 atoms, 144 k-points, 4 steps): 52 s on 4 vCPUs (AMD EPYC)"}], "GGAs with dispersion forces": [{"method": "BEEF-vdW", "program": "VASP 6.6.1", "values": {"formation energy": -0.553}, "volume_above_measured_percent": 10.5}, {"method": "optB86b-vdW", "program": "VASP 6.6.1", "values": {"formation energy": -0.521}, "volume_above_measured_percent": 0.9}, {"method": "optB88-vdW", "program": "VASP 6.6.1", "values": {"formation energy": -0.538}, "volume_above_measured_percent": 3.9}, {"method": "PBE+D3", "program": "our DFT code", "values": {"formation energy": -0.518}, "volume_above_measured_percent": -0.2, "vCPU_hours": 0.069, "longest_run": "Our DFT code, PBE+D3 relaxation (8 atoms, 45 k-points, 7 steps): 20 s on 4 vCPUs (Intel Xeon)"}, {"method": "rev-vdW-DF2", "program": "VASP 6.6.1", "values": {"formation energy": -0.517}, "volume_above_measured_percent": 1.7}, {"method": "revPBE+D3", "program": "our DFT code", "values": {"formation energy": -0.522}, "volume_above_measured_percent": -1.6, "vCPU_hours": 0.089, "longest_run": "Our DFT code, revPBE+D3 relaxation (8 atoms, 45 k-points, 7 steps): 20 s on 4 vCPUs (Intel Xeon)"}, {"method": "rVV10", "program": "VASP 6.6.1", "values": {"formation energy": -0.506}, "volume_above_measured_percent": 5.7}, {"method": "vdW-DF-cx", "program": "VASP 6.6.1", "values": {"formation energy": -0.506}, "volume_above_measured_percent": -1.7}, {"method": "vdW-DF2", "program": "VASP 6.6.1", "values": {"formation energy": -0.55}, "volume_above_measured_percent": 18.0}, {"method": "vdW-DF3-opt2", "program": "VASP 6.6.1", "values": {"formation energy": -0.511}, "volume_above_measured_percent": 0.6}], "meta-GGAs": [{"method": "LAK", "program": "VASP 6.6.1", "values": {"formation energy": -0.731}, "volume_above_measured_percent": 12.5}, {"method": "MS2", "program": "VASP 6.6.1", "values": {"formation energy": -0.503}, "volume_above_measured_percent": 0.5}, {"method": "revTPSS", "program": "VASP 6.6.1", "notes": ["In our tests this functional took one or more elements, which it isn't run on, to energies that seem too low by over 0.1 eV per atom. A compound could do the same."], "values": {"formation energy": -0.546}, "volume_above_measured_percent": -0.3}, {"method": "r²SCAN", "program": "our DFT code", "values": {"formation energy": -0.677, "cohesive energy": 3.06}, "volume_above_measured_percent": 3.9, "vCPU_hours": 0.15, "longest_run": "Our DFT code, r²SCAN relaxation (8 atoms, 192 k-points, 6 steps): 71 s on 4 vCPUs (Intel Xeon)"}, {"method": "r²SCAN", "program": "VASP 6.6.1", "values": {"formation energy": -0.677, "cohesive energy": 3.06}, "volume_above_measured_percent": 3.9}, {"method": "r²SCAN", "program": "ABINIT 10.8.3", "values": {"formation energy": -0.678}, "volume_above_measured_percent": 3.8}, {"method": "r²SCAN+D3", "program": "our DFT code", "values": {"formation energy": -0.674}, "volume_above_measured_percent": 0.8, "vCPU_hours": 0.19, "longest_run": "Our DFT code, r²SCAN+D3 relaxation (8 atoms, 192 k-points, 5 steps): 83 s on 4 vCPUs (Intel Xeon)"}, {"method": "r²SCAN+rVV10", "program": "our DFT code", "values": {"formation energy": -0.666, "cohesive energy": 3.27}, "volume_above_measured_percent": 0.3, "vCPU_hours": 0.29, "longest_run": "Our DFT code, r²SCAN+rVV10 relaxation (8 atoms, 45 k-points, 6 steps): 1.7 min on 4 vCPUs (Intel Xeon)"}, {"method": "SCAN", "program": "VASP 6.6.1", "values": {"formation energy": -0.607}, "volume_above_measured_percent": 2.7}, {"method": "r²SCAN+rVV10, corrected for spin–orbit coupling", "program": "our DFT code", "structure_from": "r²SCAN+rVV10", "spin_orbit_shift_from": {"formation energy": "r²SCAN+rVV10+SOC in our DFT code"}, "values": {"formation energy": -0.627}, "vCPU_hours": 0.38, "longest_run": "Our DFT code, r²SCAN+rVV10+SOC single point with band energies (8 atoms, 45 k-points, with a search for the band edges over many further k-points): 66 s on 16 vCPUs (AMD EPYC)"}, {"method": "r²SCAN, corrected for spin–orbit coupling", "program": "our DFT code", "structure_from": "r²SCAN", "spin_orbit_shift_from": {"formation energy": "r²SCAN+SOC in our DFT code"}, "values": {"formation energy": -0.638}, "vCPU_hours": 0.36, "longest_run": "Our DFT code, r²SCAN+SOC single point with band energies (8 atoms, 3×3×3 k-mesh, with a search for the band edges over many further k-points): 66 s on 16 vCPUs (Intel Xeon)"}], "hybrid functionals": [{"method": "B3LYP", "program": "our DFT code", "values": {"formation energy": -0.655}, "volume_above_measured_percent": 15.0, "vCPU_hours": 0.78, "longest_run": "Our DFT code, B3LYP relaxation (8 atoms, 3×3×3 k-mesh, 7 steps): 1.8 min on 16 vCPUs (AMD EPYC)"}, {"method": "HSE06", "program": "our DFT code", "values": {"formation energy": -0.622}, "volume_above_measured_percent": 4.8, "vCPU_hours": 0.71, "longest_run": "Our DFT code, r²SCAN relaxation (8 atoms, 192 k-points, 6 steps): 71 s on 4 vCPUs (Intel Xeon)"}, {"method": "HSE06+D3", "program": "our DFT code", "values": {"formation energy": -0.622}, "volume_above_measured_percent": -4.4, "vCPU_hours": 0.76, "longest_run": "Our DFT code, r²SCAN+rVV10 relaxation (8 atoms, 45 k-points, 6 steps): 1.7 min on 4 vCPUs (Intel Xeon)"}, {"method": "HSEsol", "program": "our DFT code", "values": {"formation energy": -0.607}, "volume_above_measured_percent": -1.6, "vCPU_hours": 0.68, "longest_run": "Our DFT code, HSEsol relaxation (8 atoms, 3×3×3 k-mesh, 6 steps): 84 s on 16 vCPUs (Intel Xeon)"}, {"method": "PBE0", "program": "our DFT code", "values": {"formation energy": -0.644}, "volume_above_measured_percent": 4.5, "vCPU_hours": 0.65, "longest_run": "Our DFT code, r²SCAN relaxation (8 atoms, 192 k-points, 6 steps): 71 s on 4 vCPUs (Intel Xeon)"}, {"method": "r²SCAN0", "program": "our DFT code", "values": {"formation energy": -0.747}, "volume_above_measured_percent": 3.1, "vCPU_hours": 0.66, "longest_run": "Our DFT code, r²SCAN0 relaxation (8 atoms, 3×3×3 k-mesh, 4 steps): 89 s on 16 vCPUs (Intel Xeon)"}, {"method": "r²SCANh", "program": "our DFT code", "values": {"formation energy": -0.706}, "volume_above_measured_percent": 3.5, "vCPU_hours": 0.54, "longest_run": "Our DFT code, r²SCAN relaxation (8 atoms, 192 k-points, 6 steps): 71 s on 4 vCPUs (Intel Xeon)"}, {"method": "HSE06, corrected for spin–orbit coupling", "program": "our DFT code", "structure_from": "HSE06", "spin_orbit_shift_from": {"formation energy": "r²SCAN+SOC in our DFT code"}, "values": {"formation energy": -0.584}, "vCPU_hours": 0.59, "longest_run": "Our DFT code, HSE06+SOC single point with band energies (8 atoms, 3×3×3 k-mesh, bands at 1 k-point): 65 s on 16 vCPUs (AMD EPYC)"}]}, "without_a_value": [{"methods": ["r²SCAN-L in VASP"], "why": "Our set-up doesn't run it."}, {"methods": ["OFR2 in VASP"], "why": "Our set-up doesn't run it."}], "notes_on_the_results": {"notes_on_several_methods": [{"methods": ["PBE+D3", "revPBE+D3", "rVV10", "r²SCAN+D3", "r²SCAN+D4", "HSE06+D3"], "note": "Its formation energy is from hcp Tl (space group P6_3/mmc), fcc In (space group Fm-3m, not its usual form) and trigonal Se (space group P3_121)."}]}}